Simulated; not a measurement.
{"formula": "Li5TlO4", "space_group": "P4_2/nmc", "property": "refractive index and optical absorption", "method": {"name": "r²SCAN by independent particles, moved to HSE06's gap, without excitons, local fields, phonons or spin–orbit coupling", "program": "dft", "known_error": "In our tests on 54 crystals with direct gaps over 1.2 eV, it missed the refractive index measured below the gap by 3% on average, while Abbe numbers were about a quarter too high, and absorption near the edge was often only half the measured."}, "notes": ["If p, d or f levels of Tl form a band edge, spin–orbit coupling mixes them, which can brighten a weak or forbidden transition, though not one that parity forbids.", "The onsets share the error of HSE06's gap. In our tests on 150 semiconductors to which it gave 1 to 4 eV, HSE06 missed the measured gap by 0.3 eV on average, and was up to about 1 eV too narrow in ionic ones.", "The remaining notes are on the crystal's structure and ground state.", "The gap in r²SCAN is typically 20 to 30% too narrow, by our tests."], "structure": {"origin_choice": 2, "cell": {"a": 13.197, "c": 4.707}, "sites": [["Li", "2a", 0.75, 0.25, 0.75], ["Li", "2b", 0.75, 0.25, 0.25], ["Li", "4d", 0.25, 0.25, 0.1543], ["Li", "8f", -0.0113, 0.0113, 0.25], ["Li", "8f", 0.1204, 0.8796, 0.25], ["Li", "16h", 0.11, 0.1413, 0.6849], ["Tl", "8g", 0.25, 0.5231, 0.7113], ["O", "8g", 0.25, 0.1338, 0.9117], ["O", "8g", 0.25, 0.6359, 0.0238], ["O", "16h", 0.0101, 0.1143, 0.9699]], "relaxed_in": "r²SCAN", "starting_structure": "a measured one from the Crystallography Open Database"}, "values": {"refractive_index_at_long_wavelengths": 1.88, "electronic_permittivity": 3.55, "refractive_index_at_589_nm": 1.96, "refractive_index_at_589_nm_by_polarisation": {"across c": 1.96, "along c": 1.95}, "birefringence_at_long_wavelengths": 0.016, "birefringence_at_589_nm": 0.018, "abbe_number": 15, "onset_of_direct_absorption_at_1_per_μm_eV": 3.36, "onset_above_band_gap_eV": 0.06, "onset_of_direct_absorption_at_10_per_μm_eV": 3.68, "direct_absorption_at_589_nm_per_μm": 0, "efficiency_of_an_ideal_solar_cell_0.5_μm_thick_by_direct_absorption_percent": 1.9}, "ground_state": {"method": "r²SCAN", "program": "dft", "energy_above_hull_meV_per_atom": 0, "magnetic_order": "none"}, "notes_on_the_results": {"notes": ["Every transition is moved up by 1.07 eV, which makes the least direct gap 3.30 eV, as in HSE06. That is also its band gap.", "The transition across r²SCAN's least direct gap, at Γ, is forbidden or nearly so: its Kane energy 2|p|²/m is under 0.01 eV. The first transition at that point whose mean Kane energy is 1 eV or more lies 0.06 eV higher.", "The polarisations' onsets lie close together: their spread, from where one reaches 1 per μm to where all do, is 0.01 eV.", "Up to 10 eV, the mean ε₂, smoothed by 0.1 eV, has peaks of 4.1 at 5.1 eV and 3.6 at 9.1 eV."]}, "run_times": {"this_property": ["HSE06 single point with band energies (80 atoms, 12 k-points, bands at 4 k-points): 2.1 min on 32 vCPUs (Intel Xeon).", "r²SCAN single point with independent-particle optics (80 atoms, 24 k-points, 12-point k-mesh for the optics, 404 bands, k·p interpolation between the k-points): 48 s on 16 vCPUs (AMD EPYC).", "r²SCAN single point with independent-particle optics (80 atoms, 24 k-points, 1 k-point for the optics, 104 empty bands): 23 s on 16 vCPUs (AMD EPYC).", "Together these used 87 vCPU-minutes."]}}